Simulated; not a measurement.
{"formula": "La2Rh4BiSb3", "space_group": "P-4m2", "property": "Bader charges", "method": {"name": "r²SCAN, with Bader's analysis of the density", "program": "our DFT code", "known_error": "In our tests on over 100 crystals, our DFT code's and VASP's mean charges of an element differed by 0.01 e in the median, and by about 0.3 e at most, in perchlorates, where our DFT code's match a calculation with all the electrons."}, "notes": ["Sites are numbered by element in the order of the structure's list, and are given only where an element's atoms differ by 0.05 e or more.", "A Bader charge is not an oxidation state: in a salt it's usually smaller, and in an alloy it also counts how the atoms share the space.", "Our own script averages the atoms' charges, and gives any maximum of the density on a bond between two like atoms of a non-metal or metalloid to those atoms.", "Electrons between the atoms, as in an electride, count as an atom's unless the density has a maximum there.", "The values leave out spin–orbit coupling.", "The remaining notes are on the crystal's structure and ground state.", "The magnetic orders were compared without spin–orbit coupling, which is strong on Rh, and can change which is lowest."], "caution": "The crystal's structure or ground state is in some doubt; see the notes after the results.", "structure": {"cell": {"a": 4.581, "c": 10.605}, "sites": [["La", "2g", 0, 0.5, 0.2417], ["Rh", "1a", 0, 0, 0], ["Rh", "1b", 0.5, 0.5, 0], ["Rh", "2g", 0, 0.5, 0.6297], ["Bi", "1c", 0.5, 0.5, 0.5], ["Sb", "1d", 0, 0, 0.5], ["Sb", "2g", 0, 0.5, 0.8718]], "relaxed_in": "r²SCAN", "starting_structure": "a calculated one from the Alexandria database"}, "values": {"mean_charges_e": {"La": 1.6, "Rh": -0.81, "Bi": 0.16, "Sb": -0.04}, "charges_of_unlike_sites_e": {"Rh1": -0.68, "Rh2": -0.69, "Rh3": -0.93}, "mean_basin_volumes_Å3": {"La": 22.8, "Rh": 21.3, "Bi": 23.1, "Sb": 23.0}}, "ground_state": {"method": "r²SCAN", "program": "our DFT code", "energy_above_hull_meV_per_atom": 16, "magnetic_order": "ferromagnetic", "kind_of_order_is_decided_in_this_method": false}, "notes_on_the_results": {"notes": ["The remaining notes are on the crystal's structure and ground state.", "The magnetic order is undecided, since the lowest states are too close to rank with confidence. DFT often gives a metal weak moments that the real one lacks, so this one's may not be real."]}, "run_times": {"this_property": ["Our DFT code, r²SCAN single point with Bader charges (10 atoms, 512 k-points, spin-polarised): 49 s on 16 vCPUs (AMD EPYC)."]}}